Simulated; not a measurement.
{"series": "Exchange of hydroxide, oxide or water for C₇H₆O₃, to give M(IV) with 1 × salicylate, at a net charge of −2", "what_changes": "the element M", "about": "These values are gathered from the members' own records, and the series may have further members that aren't given here. A pair of members is compared in the methods that have both. The methods disagree on it if two put it in opposite orders, each by more than any stated margin, and it's otherwise too close to tell if one is within that margin. Signs are counted likewise. A percentage is null where the mean size is within the margin. Agreement between methods doesn't show that they're right.", "quantities": [{"quantity": "log₁₀ K of exchange, with 12 outer waters", "methods_and_checks": ["Single points in def2-TZVPD and SMD water, with any CCSD(T) in a local approximation (DLPNO) and near its basis limit, on B3LYP-D4's structures and vibrations of the lowest forms that a learned potential proposed, at 25 °C. Any CCSD(T) has ωB97M-V's outer waters. All methods share their arrangements, which scatter by about 6 kJ/mol a solute, so small differences between members may be chance. We found too few measured constants of this sort to check it. As a rough guide, this is the check of our binding constants. Against 553 binding constants that were measured, or follow from measured constants, ωB97M-V's values with 12 outer waters were 2.5 powers of ten off on average (50% of their mean size), with a mean error of +1.8.", {"for": ["Ti"], "about": "The local approximation can err more for a metal's oxo ions than for other species. On seven such reactions it was within 0.04 eV of canonical CCSD(T) for four, and off by 1.0, 2.2 and 2.3 powers of ten for the rest, the last being for HMnO₄'s pKa with no outer waters, which it puts at −2.0 against the canonical −4.3 (about 50% off)."}], "members": [{"member": "Si", "note": "[SiO₂(OH)₂]²⁻ + C₇H₆O₃ ⇌ [SiO(C₇H₄O₃)(OH)₂]²⁻ + H₂O.", "ωB97M-V": 5.6, "PBE0-D3(BJ)": 3.8, "r²SCAN-D4": 2.0, "CCSD(T)": 6.4}, {"member": "Ti", "note": "[TiO(OH)₄]²⁻ + C₇H₆O₃ ⇌ [Ti(C₇H₄O₃)(OH)₄]²⁻ + H₂O.", "ωB97M-V": 11.7, "PBE0-D3(BJ)": 10.7, "r²SCAN-D4": 11.6}, {"member": "Ge", "note": "[Ge(OH)₆]²⁻ + C₇H₆O₃ ⇌ [Ge(C₇H₄O₃)(OH)₄]²⁻ + 2 H₂O.", "ωB97M-V": 12.5, "PBE0-D3(BJ)": 12.2, "r²SCAN-D4": 10.9, "CCSD(T)": 13.8}, {"member": "Hf", "note": "[Hf(OH)₆]²⁻ + C₇H₆O₃ ⇌ [Hf(C₇H₄O₃)(OH)₄]²⁻ + 2 H₂O. Its record lists a doubt.", "ωB97M-V": 13.1, "PBE0-D3(BJ)": 13.6, "r²SCAN-D4": 12.6, "CCSD(T)": 14.3}]}, {"quantity": "log₁₀ K of exchange, with no outer waters", "methods_and_checks": ["Single points in def2-TZVPD and SMD water, with any CCSD(T) in a local approximation (DLPNO) and near its basis limit, on B3LYP-D4's structures and vibrations of the lowest forms that a learned potential proposed, at 25 °C. Each species' form was chosen by ωB97M-V, allowing for outer waters, and so needn't be its lowest without them, or in another method. We found too few measured constants of this sort to check it. As a rough guide, this is the check of our binding constants. Against 553 binding constants that were measured, or follow from measured constants, ωB97M-V's values with no outer waters were 9.3 powers of ten off on average (185% of their mean size), with a mean error of +9.3.", {"for": ["Ti"], "about": "The local approximation can err more for a metal's oxo ions than for other species. On seven such reactions it was within 0.04 eV of canonical CCSD(T) for four, and off by 1.0, 2.2 and 2.3 powers of ten for the rest, the last being for HMnO₄'s pKa with no outer waters, which it puts at −2.0 against the canonical −4.3 (about 50% off)."}], "members": [{"member": "Si", "note": "[SiO₂(OH)₂]²⁻ + C₇H₆O₃ ⇌ [SiO(C₇H₄O₃)(OH)₂]²⁻ + H₂O.", "ωB97M-V": 12.8, "PBE0-D3(BJ)": 12.6, "r²SCAN-D4": 12.2, "LC-ωPBE-D3(BJ)": 13.4, "CCSD(T)": 13.6}, {"member": "Ti", "note": "[TiO(OH)₄]²⁻ + C₇H₆O₃ ⇌ [Ti(C₇H₄O₃)(OH)₄]²⁻ + H₂O.", "ωB97M-V": 12.5, "PBE0-D3(BJ)": 12.5, "r²SCAN-D4": 13.5, "LC-ωPBE-D3(BJ)": 12.0}, {"member": "Ge", "note": "[Ge(OH)₆]²⁻ + C₇H₆O₃ ⇌ [Ge(C₇H₄O₃)(OH)₄]²⁻ + 2 H₂O.", "ωB97M-V": 13.7, "PBE0-D3(BJ)": 13.5, "r²SCAN-D4": 13.0, "LC-ωPBE-D3(BJ)": 14.4, "CCSD(T)": 14.9}, {"member": "Hf", "note": "[Hf(OH)₆]²⁻ + C₇H₆O₃ ⇌ [Hf(C₇H₄O₃)(OH)₄]²⁻ + 2 H₂O. Its record lists a doubt.", "ωB97M-V": 15.3, "PBE0-D3(BJ)": 15.8, "r²SCAN-D4": 15.0, "LC-ωPBE-D3(BJ)": 16.1, "CCSD(T)": 16.4}]}, {"quantity": "the product's shortest bond from the centre to that ligand, in Å", "methods_and_checks": ["B3LYP-D4 in C-PCM water, with no outer waters. Each species' form was chosen by ωB97M-V, allowing for outer waters, and so needn't be its lowest without them, or in another method."], "members": [{"member": "Si", "note": "In [SiO(C₇H₄O₃)(OH)₂]²⁻.", "B3LYP-D4": 1.696}, {"member": "Ti", "note": "In [Ti(C₇H₄O₃)(OH)₄]²⁻.", "B3LYP-D4": 1.971}, {"member": "Ge", "note": "In [Ge(C₇H₄O₃)(OH)₄]²⁻.", "B3LYP-D4": 1.958}, {"member": "Hf", "note": "In [Hf(C₇H₄O₃)(OH)₄]²⁻.", "B3LYP-D4": 2.127}]}]}